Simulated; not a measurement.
{"formula": "Ba2Ca2Sb2Se", "space_group": "I4/mmm", "property": "band gap", "method": {"name": "HSE06, without phonons or spin–orbit coupling, but for the values that name the coupling", "program": "dft", "known_error": "In our tests on 150 semiconductors to which it gave 1 to 4 eV, HSE06 missed the measured gap by 0.3 eV on average, and was up to about 1 eV too narrow in ionic ones."}, "notes": ["HSE06's band edges were sought on its k-mesh, at points where the ground state's bands lie at or near their edges, and where its own levels pointed to a narrower gap. So a place that symmetry doesn't fix is usually taken from those bands, and is only rough.", "The change that spin–orbit coupling makes to the gap is from HSE06 made self-consistent with it.", "In our tests on 16 gaps under 4 eV, HSE06 with the coupling was 0.2 eV narrower than measured on average, and it can be 1 eV narrower in an ionic crystal.", "Coordinates of k are in the reciprocal axes of the conventional cell."], "values": {"band_gap_eV": 1.01, "gap_type": "indirect", "valence_top_at": "near k = (0.07, 0.07, 0)", "conduction_bottom_at": "zone-boundary point k = (0, 0, 1)", "least_direct_gap_eV": 1.09, "least_direct_gap_at": "zone-boundary point k = (0, 0, 1)", "band_gap_with_spin_orbit_eV": 0.88, "gap_type_with_spin_orbit": "direct, or nearly so", "least_direct_gap_with_spin_orbit_eV": 0.88}, "structure": {"cell": {"a": 5.336, "c": 18.031}, "sites": [["Ba", "4e", 0, 0, 0.1772], ["Ca", "4c", 0, 0.5, 0], ["Sb", "4e", 0, 0, 0.3741], ["Se", "2a", 0, 0, 0]], "relaxed_in": "r²SCAN+rVV10", "starting_structure": "a calculated one from the Alexandria database"}, "ground_state": {"method": "r²SCAN+rVV10", "program": "dft", "energy_above_hull_meV_per_atom": 75, "band_gap_eV": 0.77, "band_gap_with_spin_orbit_eV": 0.66, "magnetic_order": "none"}, "run_times": {"this_property": ["HSE06 single point with band energies, 2 runs (7 atoms, bands at 2 k-points): 11 s (3×3×3 k-mesh) and 19 s (75 k-points) on 16 vCPUs (AMD EPYC).", "HSE06+SOC single point with band energies (7 atoms, 3×3×3 k-mesh, bands at 2 k-points): 47 s on 16 vCPUs (AMD EPYC).", "Together these used 21 vCPU-minutes."]}}